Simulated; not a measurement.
{"material": "A free film of tetragonal (P4₂/nmc) Hf0.5Zr0.5O2 with (101) faces, 5 layers of cations thick, at +1.5% biaxial strain, bare", "series": ["A free film of tetragonal (P4₂/nmc) Hf0.5Zr0.5O2 with (101) faces, 5 layers of cations thick, bare. What changes is the strain.", "A free film of a compound in the phase tetragonal (P4₂/nmc) with (101) faces, 5 layers of cations thick, at +1.5% biaxial strain, bare. What changes is the compound.", "A free film of Hf0.5Zr0.5O2 with faces that come from the fluorite cube's {111}, 5 layers of cations thick, at +1.5% biaxial strain, bare. What changes is the phase and its face."], "method": "Plane-wave PAW DFT in VASP 6.6.1, with static nuclei and a 600 eV cutoff, on a neutral periodic film of Hf10Zr10O40 with 14 Å of vacuum and a dipole correction. It was cut from the crystal's r²SCAN+rVV10 structure (indexed on a cell of 3.580, 3.580 and 5.181 Å at 90.0°, 90.0° and 90.0°), with a face of 7.267 × 7.352 Å at 60.4°. Hf and Zr fill alternate planes, which cross the film. Energies are on a 1×2 k-mesh that is shifted off Γ. Levels are on a 2×2 one with Γ, which can miss a band's edge, and so are HSE06's energies, as differences from r²SCAN+rVV10's. One-shot HSE06 is HSE06's energy and levels on r²SCAN+rVV10's orbitals, without self-consistency. There is no vibrational energy, substrate or electrode. The learned potential PET-MAD, with an electrostatic term of ours, relaxed 517 arrangements of a face on 1 cut between the layers of cations, with the inside held, and then 30 whole films. It also relaxed 4 starts made from the forms that like films take at another thickness or strain, in a smaller cell or in a like compound, or from its own with Hf and Zr exchanged. With steps from PET-MAD, r²SCAN+rVV10 relaxed 7 structures, and this is the lowest that keeps the phase. The others ended +0.00, -0.03, +0.08, +0.08, +0.19 and -0.36 eV from it. No larger cell was searched, and no other phase unless this film or a like one fell into it. Every atom was free, with no symmetry. The other functionals' values are single points on that structure and on its crystal's. By our own marks, a film keeps its phase if at most a twentieth of its middle layers' bonds break, as few are new, and as vectors they lie within 0.3 Å of the crystal's on average, and keep 40% of the differences between their lengths. A bond that moves by over 1.2 Å counts as broken.", "known_errors": ["r²SCAN+rVV10's bare surface energies, as means over Wulff shapes, against 17 measured on oxides, nearly all by calorimetry on powders: 28% off on average (our mark is 25%), and 7 are too large in size; the changes between them are 79% off (mark 50%), and 37 of 49 go the right way. This missed our marks. The measurements disagree too: monoclinic ZrO2 has 3.45 J/m² by its heat of solution (Radha et al., 2009), and 1.93 by that of adsorbing water (Drazin and Castro, 2015).", "r²SCAN+rVV10's shifts of the outer atoms, against 18 from diffraction on TiO2, Al2O3, MgO and ZnO: 64% off on average (our mark is 40%), and 12 are too large in size; 16 of 18 have the right sign. This missed our marks.", "The crystals' ionisation energies in HSE06, one-shot or self-consistent, against 9 from photoemission on oxides and GaN: 7% off on average (our mark is 10%), and 3 are too large in size; the changes between them are 71% off (mark 50%), and 24 of 27 go the right way. This missed our marks.", "A search with twice the effort, from another seed, found a lower form, by over 0.02 J/m², in 0 of 40 bare films that keep their phase. The largest gain was 0.00 J/m², or 0% of their mean surface energy.", "The records give the forms so found, but a film with no such start may have missed as much.", "In PBEsol, Quantum ESPRESSO's energies for each area differ from VASP's by 1.1% on average, in 82 of our bare films.", "On average over the 306 of our bare Hf0.5Zr0.5O2 films that had both, one-shot HSE06 differs from self-consistent HSE06 by 0.2% in the energy for each area, +0.05 eV (+0.6%) in the ionisation energy and +0.13 eV (+2.4%) in the gap."], "doubts": ["Some of these results are doubtful; see the notes after them."], "thickness_at_the_crystal's_density_nm": 1.45, "r²SCAN+rVV10_phase": "Of the 64 bonds that its middle has as cut, it has broken 0, and it has made 0 new. As vectors they lie 0.13 Å from the crystal's, and have 98% of the differences between their lengths. The coordination there is 6.6. So it keeps its phase. It is only metastable, as another film that was found lies 0.36 eV a cell (18 meV per cation) lower in r²SCAN+rVV10, at the same lattice. Of the 64 bonds that that one's middle has as cut, it has broken 8, and it has made 0 new. As vectors they lie 0.46 Å from the crystal's, and have 110% of the differences between their lengths. The coordination there is 6.6. So it has left its phase, as it was cut. Of the compound's crystals that we calculated, each turned and strained to fit, the nearest to its middle is polar orthorhombic (Pca2₁), with the atoms a root-mean-square 0.09 Å off, and the next is tetragonal (P4₂/nmc), at 0.35 Å.", "energies": {"about": "The film's energy over that of its crystal under the same strain, for the area of its two faces, so it's their mean.", "surface_energy_J_per_m2": {"r²SCAN+rVV10": 1.576, "r²SCAN": 1.336, "PBEsol": 1.266, "LDA": 1.496, "one-shot HSE06": 1.224, "spread_as_percent_of_the_main_value": 22}, "the_compound's_usual_phase": "monoclinic (P2₁/c)", "the_film's_energy_over_that_phase's_crystal_meV_per_cation": {"r²SCAN+rVV10": 561.8, "r²SCAN": 507.4, "PBEsol": 485.4, "LDA": 543.0, "one-shot HSE06": 490.0}, "its_own_crystal's_part_of_that_meV_per_cation": {"r²SCAN+rVV10": 105.0, "r²SCAN": 120.0, "PBEsol": 118.3, "LDA": 109.2, "one-shot HSE06": 135.2}}, "r²SCAN+rVV10_stress": {"about": "The film's stress beyond its crystal's, as the mean of its two faces. It's positive where a face would shrink, and x is along the cell's first axis.", "surface_stress_N_per_m": {"xx": 2.81, "yy": 2.54, "xy": -1.77}, "the_crystal's_own_GPa": {"xx": 4.42, "yy": 2.15, "xy": 0.01}}, "r²SCAN+rVV10_polarisation": {"the_crystal's_bound_charge_by_formal_charges": "0.05 e on each face of the cell (2 μC/cm²), positive on the bottom"}, "levels_eV": {"the_top's_vacuum_over_the_bottom's": {"r²SCAN+rVV10": 0.07, "r²SCAN": 0.07, "PBEsol": 0.06, "LDA": 0.08}, "about_the_edges": "Against the vacuum beside each face. The film's own edges are its last filled and first empty levels, wherever in the film they lie. The crystal's edges are those of the bulk, placed by the mean potential at the middle layers' cations, so they leave out surface states and confinement.", "the_film's_own_edges": {"r²SCAN+rVV10": {"top": {"ionisation_energy": 7.11, "electron_affinity": 2.75}, "bottom": {"ionisation_energy": 7.04, "electron_affinity": 2.68}, "gap": 4.36}, "one-shot HSE06": {"top": {"ionisation_energy": 7.84, "electron_affinity": 2.28}, "bottom": {"ionisation_energy": 7.77, "electron_affinity": 2.21}, "gap": 5.57}}, "the_crystal's_edges": {"r²SCAN+rVV10": {"top": {"ionisation_energy": 7.58, "electron_affinity": 2.81}, "bottom": {"ionisation_energy": 7.51, "electron_affinity": 2.74}, "gap": 4.77}, "one-shot HSE06": {"top": {"ionisation_energy": 8.28, "electron_affinity": 2.31}, "bottom": {"ionisation_energy": 8.21, "electron_affinity": 2.24}, "gap": 5.98}}}, "r²SCAN+rVV10_structure": {"about": "Coordinations are Hoppe's effective ones, with their weighted bond lengths. An anion's charge is Bader's, with its hydrogens'. A face's anions are those down to 1.2 Å under its outer layer of cations.", "space_group_within_0.05_A": "P1", "its_cut_leaves_two_like_faces": true, "the_crystal": {"coordination": 6.5, "bond_A": 2.149, "bader_charge_e": 2.68, "anions": ["8 O on 4 cations at 2.23 Å, -1.34 e"]}, "layers_of_cations_from_the_top": {"coordination": [5.5, 6.6, 6.6, 6.6, 5.6], "bond_A": [2.117, 2.137, 2.148, 2.142, 2.123], "bader_charge_e": [2.64, 2.68, 2.68, 2.68, 2.65]}, "spacings_between_them_A": [2.864, 2.894, 2.889, 2.863], "their_changes_from_the_crystal's_percent": [-1.0, 0.0, -0.2, -1.1], "each_face's_anions_and_any_foreign_ones_inside": {"top": ["2 O on 2 cations at 2.03 Å, -1.28 e", "4 O on 3 cations at 2.17 Å, -1.35 e", "2 O on 4 cations at 2.21 Å, -1.33 e"], "bottom": ["2 O on 2 cations at 2.04 Å, -1.29 e", "3 O on 3 cations at 2.16 Å, -1.34 e", "3 O on 4 cations at 2.22 Å, -1.34 e"]}, "cell_A": [[7.267, 0.0, 0.0], [3.633, 6.392, 0.0], [0.0, 0.0, 27.6]], "fractional_positions": {"O": "0.4972 0.6527 0.7461; 0.9869 0.0214 0.7393; 0.9550 0.6021 0.7358; 0.4637 0.0811 0.7302; 0.5904 0.3203 0.6887; 0.0901 0.2656 0.6874; 0.1836 0.6991 0.6788; 0.6468 0.7447 0.6722; 0.8176 0.9693 0.6424; 0.2800 0.9381 0.6330; 0.3000 0.3649 0.6288; 0.7947 0.4001 0.6239; 0.9293 0.6359 0.5844; 0.4321 0.5990 0.5833; 0.5035 0.0366 0.5748; 0.9772 0.0522 0.5718; 0.1238 0.2822 0.5334; 0.6145 0.2695 0.5305; 0.6410 0.6978 0.5207; 0.1396 0.7165 0.5198; 0.2764 0.9520 0.4802; 0.7784 0.9318 0.4795; 0.3141 0.3719 0.4686; 0.8127 0.3662 0.4675; 0.9560 0.5900 0.4267; 0.4181 0.6083 0.4258; 0.4854 0.0461 0.4172; 0.9867 0.0229 0.4161; 0.1307 0.2492 0.3745; 0.6215 0.2841 0.3723; 0.6501 0.6982 0.3678; 0.1153 0.6897 0.3588; 0.2930 0.8995 0.3262; 0.7230 0.9519 0.3229; 0.8312 0.3805 0.3123; 0.3270 0.3452 0.3113; 0.4644 0.5706 0.2683; 0.9756 0.0313 0.2664; 0.9399 0.6261 0.2637; 0.4357 0.0007 0.2539", "Zr": "0.7977 0.9172 0.7136; 0.2885 0.9106 0.7113; 0.6195 0.2462 0.6079; 0.1131 0.2362 0.6066; 0.9628 0.5734 0.5022; 0.4570 0.5630 0.5001; 0.3106 0.9045 0.4000; 0.8043 0.8883 0.3951; 0.6529 0.2446 0.2956; 0.1696 0.1781 0.2925", "Hf": "0.7610 0.4701 0.7056; 0.2723 0.3990 0.7038; 0.1143 0.7611 0.6054; 0.6098 0.7388 0.5993; 0.4606 0.0837 0.5002; 0.9556 0.0703 0.4973; 0.8185 0.4011 0.3936; 0.3017 0.4042 0.3924; 0.6391 0.7344 0.2907; 0.1427 0.7185 0.2875"}}, "notes_on_the_results": {"doubts": ["No barrier towards the lower film was calculated, so this one may only rest on a shoulder on the way there."]}, "run_times": ["a crystal's r²SCAN+rVV10 relaxation in VASP, with steps from PET-MAD, 5 runs (12 to 24 atoms): 246 to 776 s each on 16 vCPUs (AMD EPYC, Intel Xeon).", "a crystal's r²SCAN+rVV10 relaxation in VASP, with steps from PET-MAD (12 atoms): 693 s on 8 vCPUs (AMD EPYC).", "a search of the faces with the learned potential PET-MAD, 2 runs (60 atoms): 250 to 539 s each on 16 vCPUs (AMD EPYC).", "a film's r²SCAN+rVV10 relaxation in VASP, with steps from PET-MAD, 7 runs (60 atoms): 823 to 1,101 s each on 16 vCPUs (AMD EPYC, Intel Xeon).", "relaxations with the learned potential PET-MAD (60 atoms): 129 s on 8 vCPUs (AMD EPYC).", "a film's single points in VASP, in r²SCAN+rVV10, r²SCAN, PBEsol and the LDA, with Bader's charges by critic2 (60 atoms): 1,468 s on 16 vCPUs (AMD EPYC).", "a film's one-shot HSE06 single point in VASP, after one in r²SCAN+rVV10 (60 atoms): 1,167 s on 16 vCPUs (AMD EPYC).", "a crystal's single points in VASP, in r²SCAN+rVV10, r²SCAN, PBEsol and the LDA, with Bader's charges by critic2, 2 runs (12 atoms): 174 to 261 s each on 8 vCPUs (AMD EPYC).", "a crystal's one-shot HSE06 single point in VASP, after one in r²SCAN+rVV10, 4 runs (12 atoms): 203 to 313 s each on 8 vCPUs (AMD EPYC).", "a crystal's single points in VASP, in r²SCAN+rVV10, r²SCAN, PBEsol and the LDA, with Bader's charges by critic2, 2 runs (12 atoms): 192 to 322 s each on 16 vCPUs (AMD EPYC)."]}